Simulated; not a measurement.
{"formula": "C5H6N2O4", "space_group": "P-1", "property": "refractive index and optical absorption", "method": {"name": "r²SCAN+rVV10 by independent particles, moved to HSE06's gap, without excitons, local fields, phonons or spin–orbit coupling", "program": "dft", "known_error": "In our tests on three crystals of molecules or rare-gas atoms the refractive index was 6 to 9% too high, partly because their relaxed cells are denser than the measured ones."}, "notes": ["Local fields, which are strong in a molecule or a molecular ion, would lower the index most along its bonds, and can halve the birefringence, though they hardly changed a carbonate's.", "The onsets rest on HSE06's gap, which is too narrow in such crystals, and leave out excitons, which lower a real edge and so take back much of that error, or reverse it. In our two tests, that gap lay 0.3 and 0.4 eV above the measured edge of absorption.", "Coordinates of k are in the reciprocal axes of the conventional cell.", "The remaining notes are on the crystal's structure and ground state.", "In a crystal of molecules, the gap in r²SCAN+rVV10 was typically 35 to 45% narrower than by G₀W₀ in our tests."], "caution": "Some of these results are doubtful; see the notes after them.", "values": {"refractive_index_at_long_wavelengths": 1.65, "electronic_permittivity": 2.71, "refractive_index_at_589_nm": 1.67, "refractive_index_at_589_nm_by_polarisation": {"at 31° from a": 1.45, "at 14° from b": 1.71, "at 39° from c": 1.82}, "birefringence_at_long_wavelengths": 0.355, "birefringence_at_589_nm": 0.375, "abbe_number": 45, "onset_of_direct_absorption_at_1_per_μm_eV": 5.74, "onset_above_band_gap_eV": 0.85, "onset_of_direct_absorption_at_10_per_μm_eV": 6.14, "direct_absorption_at_589_nm_per_μm": 0, "efficiency_of_an_ideal_solar_cell_0.5_μm_thick_by_direct_absorption_percent": 0.0}, "structure": {"cell": {"a": 3.505, "b": 9.761, "c": 10.253, "alpha": 117.59, "beta": 93.87, "gamma": 94.75}, "sites": [["C", "2i", -0.0181, 0.2541, 0.1658], ["C", "2i", 0.1078, 0.5069, 0.3213], ["C", "2i", 0.1543, 0.361, 0.3073], ["C", "2i", 0.2884, 0.177, 0.7443], ["C", "2i", 0.4371, 0.0296, 0.7382], ["H", "2i", 0.0478, 0.8711, 0.8915], ["H", "2i", 0.192, 0.4314, 0.8322], ["H", "2i", 0.1937, 0.6235, 0.4105], ["H", "2i", 0.1658, 0.9164, 0.5418], ["H", "2i", 0.314, 0.7042, 1.0025], ["H", "2i", 0.2967, 0.3333, 0.3868], ["O", "2i", 0.0713, 0.1618, 0.6363], ["O", "2i", 0.3277, 0.8992, 0.6145], ["O", "2i", 0.3584, 0.9658, 0.1593], ["O", "2i", 0.3993, 0.3023, 0.8616], ["N", "2i", 0.081, 0.5136, 0.8055], ["N", "2i", 0.1574, 0.6664, 0.8989]], "relaxed_in": "r²SCAN+rVV10", "starting_structure": "a measured one from the Crystallography Open Database"}, "ground_state": {"method": "r²SCAN+rVV10", "program": "dft", "energy_above_hull_meV_per_atom": 210, "magnetic_order": "none"}, "notes_on_the_results": {"notes": ["Every transition is moved up by 1.35 eV, which makes the least direct gap 4.93 eV, as in HSE06. The band gap in HSE06 is 4.89 eV, and without phonons nothing is absorbed between the two.", "The transition across r²SCAN+rVV10's least direct gap, at the zone-boundary point k = (0, 0.5, −0.5), is forbidden or nearly so: its Kane energy 2|p|²/m is under 0.01 eV. The first transition at that point whose mean Kane energy is 1 eV or more lies 1.79 eV higher.", "Direct absorption that is under 1 per μm, but can still matter in a thick piece, begins at the least direct gap of 4.93 eV.", "Some polarisation reaches 1 per μm at 5.07 eV, but from 5.37 to 5.57 eV none does, and only at 5.95 eV do they all. The first polarisation lies at 44° from a and the last at 37° from c, 62° apart. In between, the strongest absorption falls back to 0.42 per μm, at 5.51 eV.", "Up to 12 eV, the mean ε₂, smoothed by 0.1 eV, has 5 peaks, of which the lowest in energy and the most prominent are 4.9 at 6.9 eV, 2.3 at 8.6 eV, 1.9 at 9.2 eV and 1.9 at 10.3 eV.", "A weaker band lies below the main absorption, and the onset at 1 per μm may be either's.", "The remaining notes are on the crystal's structure and ground state.", "Its volume ends 8% smaller and its cell's a ends 6% shorter than in the measured structure from which it began. The calculation leaves out thermal and zero-point expansion.", "Another structure of this formula, a measured one (COD 2014996) in space group Pnma, made of separate C₅H₆O₄N₂ molecules, lies 47 meV per atom below the crystal."]}, "run_times": {"this_property": ["HSE06 single point with band energies (34 atoms, 20 k-points, bands at 5 k-points): 16 s on 16 vCPUs (AMD EPYC).", "r²SCAN+rVV10 single point with independent-particle optics (34 atoms, 72 k-points, 138 bands, k·p interpolation between the k-points): 17 s on 16 vCPUs (AMD EPYC).", "r²SCAN+rVV10 single point with independent-particle optics (34 atoms, 72 k-points, 1 k-point for the optics, 51 empty bands): 22 s on 16 vCPUs (AMD EPYC).", "Together these used 15 vCPU-minutes."]}}